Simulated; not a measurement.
{"formula": "Y6NiSi2S14", "space_group": "P3", "property": "lattice thermal conductivity", "of": {"temperature_K": 300}, "method": {"name": "the phonons' Boltzmann equation with three-phonon, four-phonon and isotope scattering but none by spins, and wave-like tunnelling between branches, on forces from r²SCAN", "program": "The DFT code, phono3py 4.13 and FourPhonon 1.3, with our own scripts for the force constants", "known_error": "In our test of r²SCAN near 300 K on 44 crystals that are bonded in three dimensions, it lay typically 13% above single crystals' measured values and 50% above polycrystals', and one in ten was off by a factor of 2. None of those was a metal or a magnet, or held hydrogen."}, "notes": ["The crystal is taken as perfectly ordered, and any mixing of its elements on one kind of site, as in a solid solution, would usually lower the conductivity, and greatly if their masses differ widely.", "The conductivity is a mean over directions, for the perfect lattice as it is at 0 K, whether or not that survives to this temperature.", "The force constants were fitted to the forces in 92 randomly displaced supercells, with Born charges found by perturbation theory with PBEsol+U, on the crystal as relaxed in that, with a U of 6.2 eV on Ni.", "The forces are those of the ferromagnetic state that was calculated, at 0 K. Heat that the spins carry is left out, and so is their scattering of phonons. That scattering would lower the lattice's part, above all where the spins are disordered. In our test at 300 K, MnF₂, MnO and MnTe, and NiO and Fe₂O₃ with a U, came out at 0.7 to 1.4 times their measured conductivities, but Cr₂O₃ at 3.4 times.", "The strongest bonds set the cubic forces' share, which says little of a loosely held atom.", "The carriers' medians are weighted by the heat that each mode carries, and that of the free path needn't be the product of the other two. These medians follow whichever modes still carry the heat, so more scattering can raise them.", "Branches are counted from the lowest at each wavevector.", "The phonons' mesh has 275 wavevectors, and a listed mode's share of the heat is that of all its equivalent wavevectors together. The modes nearest Γ also stand for the longer waves that the mesh misses, so their shares, and those of the lowest frequencies, depend on the mesh.", "Tunnelling between branches is in the conductivity, and is left out of the shares of the heat and of the medians.", "An element's sites are numbered in the order in which the structure lists them.", "The heat capacity and the diffusivity too are the vibrations' alone.", "Wavevectors q are in the reciprocal axes of the conventional cell.", "The remaining notes are on the crystal's structure and ground state.", "r²SCAN can choose the wrong magnetic order, or give one to a crystal that really has none."], "caution": "The crystal's structure or ground state is in some doubt; see the notes after the results.", "values": {"conductivity_W_per_m_K": 1.8, "conductivity_by_axis_W_per_m_K": {"a": 1.7, "b": 1.7, "c": 1.9}, "isotopically_pure_conductivity_W_per_m_K": 1.8, "conductivity_in_100_nm_grains_W_per_m_K": 1.3, "conductivity_by_axis_within_one_100_nm_grain_W_per_m_K": {"a": 1.2, "b": 1.2, "c": 1.4}, "frequency_below_which_heat_is_carried_in_100_nm_grains_cm-1": {"50%": 51, "90%": 116}, "percent_of_heat_by_the_lowest_three_branches_in_100_nm_grains": 74, "lattice_thermal_diffusivity_mm2_per_s": 0.99, "isochoric_heat_capacity_MJ_per_m3_K": 1.79, "heat_carriers": {"median_free_path_nm": 41, "median_speed_km_per_s": 3.1, "median_lifetime_ps": 10, "percent_of_heat_capacity_that_carries_half_the_heat": 0.33}, "frequency_below_which_heat_is_carried_cm-1": {"50%": 44, "90%": 92}, "percent_of_heat_by_frequency_cm-1": {"0 to 40": 37, "40 to 60": 39, "60 to 80": 10, "80 to 100": 5, "100 to 120": 2, "120 to 140": 2, "over 140": 5}, "percent_of_heat_by_branch": {"1": 25, "2": 29, "3": 27, "4": 4, "5": 2, "6": 2, "7 to 69": 10}, "modes_that_carry_the_most_heat": [{"branch": 3, "at": "q = (1/5, 0, 0)", "equivalent_wavevectors": 6, "frequency_cm-1": 44, "speed_km_per_s": 5.2, "lifetime_ps": 12, "percent_of_heat": 8.3}, {"branch": 1, "at": "q = (1/5, 0, 0)", "equivalent_wavevectors": 6, "frequency_cm-1": 25, "speed_km_per_s": 3.1, "lifetime_ps": 26, "percent_of_heat": 6.4}, {"branch": 3, "at": "q = (1/5, 0, 1/11)", "equivalent_wavevectors": 6, "frequency_cm-1": 54, "speed_km_per_s": 5.2, "lifetime_ps": 10, "percent_of_heat": 5.7}, {"branch": 2, "at": "q = (1/5, 0, 0)", "equivalent_wavevectors": 6, "frequency_cm-1": 26, "speed_km_per_s": 3.3, "lifetime_ps": 19, "percent_of_heat": 5.0}, {"branch": 3, "at": "q = (0, 0, 1/11)", "equivalent_wavevectors": 2, "frequency_cm-1": 27, "speed_km_per_s": 5.0, "lifetime_ps": 35, "percent_of_heat": 4.8}, {"branch": 2, "at": "q = (0, 1/5, 1/11)", "equivalent_wavevectors": 6, "frequency_cm-1": 32, "speed_km_per_s": 3.2, "lifetime_ps": 22, "percent_of_heat": 4.4}, {"branch": 3, "at": "q = (0, 1/5, 1/11)", "equivalent_wavevectors": 6, "frequency_cm-1": 53, "speed_km_per_s": 5.2, "lifetime_ps": 8.1, "percent_of_heat": 4.3}, {"branch": 2, "at": "q = (1/5, 0, 1/11)", "equivalent_wavevectors": 6, "frequency_cm-1": 30, "speed_km_per_s": 3.0, "lifetime_ps": 16, "percent_of_heat": 3.0}], "heat_capacity_weighted_anharmonic_linewidth_percent_of_frequency": 2.0, "cubic_forces_at_classical_thermal_displacements_percent_of_harmonic": 16, "four_phonon_percent_of_heat_carrying_phonons_scattering": 6, "tunnelling_percent_of_conductivity": 14}, "structure": {"cell": {"a": 9.803, "c": 5.69}, "sites": [["Y", "3d", 0.1309, 0.3555, 0], ["Y", "3d", 0.3572, 0.2266, 0.4992], ["Ni", "1a", 0, 0, 0.2883], ["Si", "1b", "1/3", "2/3", 0.41], ["Si", "1c", "2/3", "1/3", 0.9167], ["S", "1b", "1/3", "2/3", 0.7787], ["S", "1c", "2/3", "1/3", 0.285], ["S", "3d", 0.0898, 0.2456, 0.5212], ["S", "3d", 0.1052, 0.5818, 0.2625], ["S", "3d", 0.2426, 0.1508, 0.0491], ["S", "3d", 0.5222, 0.1053, 0.769]], "relaxed_in": "r²SCAN", "starting_structure": "a guess, made by putting other elements into another crystal's structure, and relaxing or resizing it with learned potentials"}, "ground_state": {"method": "r²SCAN", "program": "dft", "energy_above_hull_meV_per_atom": 0, "magnetic_order": "ferromagnetic", "kind_of_order_is_decided_in_this_method": false}, "notes_on_the_results": {"notes": ["The conductivity would be 5% higher without four-phonon scattering, and unchanged in the relaxation-time approximation.", "Our own correction for the longest sound waves, which phono3py's mesh samples poorly, gives 17% of the conductivity.", "The grains' walls are taken to scatter every phonon. The conductivity in grains includes 0.25 W/(m K) of tunnelling, which was calculated again with the walls' scattering added to the modes' widths. The values by axis within one grain include tunnelling.", "Tunnelling isn't calculated again for the mean values without four-phonon scattering and with one isotope of each element, but is held at 0.25 W/(m K).", "By the fitted force constants, the lowest optical mode at Γ is 62 cm⁻¹, moving the atoms mostly perpendicular to c, with 73% of its kinetic energy on Y (38% on Y1 and 35% on Y2) and 24% on S; and the lowest mode of the waves that double the cell, at M, is 53 cm⁻¹, moving the atoms mostly perpendicular to c, with 58% of its kinetic energy on Y (34% on Y1 and 24% on Y2) and 34% on S. A mode can be low because its atoms are heavy, so these shares needn't show which atom is held most loosely.", "A separate calculation of its harmonic spectrum, by frozen waves, found no imaginary mode at its own wavevectors.", "The remaining notes are on the crystal's structure and ground state.", "The magnetic order is undecided, since the lowest states are too close to rank with confidence.", "The gap depends on the order: in r²SCAN and on the same k-points, another state, with opposed spins and no net moment, has a gap that is 0.06 eV wider.", "Without a U, the gap in r²SCAN of a compound with moments on an open d shell can be several times too narrow."]}, "run_times": {"this_property": ["Drawing of randomly displaced supercells: 3 s on 4 vCPUs (AMD EPYC).", "r²SCAN single point, 96 runs (spin-polarised): from 17 s (69 atoms, 6 k-points) to 4.7 min (115 atoms, 12 k-points) on 16 vCPUs, summing to 96 min.", "PBEsol+U single point (23 atoms, 24 k-points, spin-polarised): 40 s on 4 vCPUs (Intel Xeon).", "PBEsol+U single point (23 atoms, 112 k-points, spin-polarised): 12 s on 16 vCPUs (AMD EPYC).", "PBEsol+U relaxation (23 atoms, 24 k-points, spin-polarised, 7 steps): 9 s on 16 vCPUs (AMD EPYC).", "PBEsol+U single point with band energies, 3 runs (23 atoms, 112 k-points, spin-polarised): from 30 s (bands at 7 k-points) to 76 s (bands at 31 k-points) on 16 vCPUs (Intel Xeon), summing to 2.7 min.", "PBEsol+U DFPT permittivity and Born charges with their ground state (23 atoms, 36 k-points, further k-points of its own for the field's response, spin-polarised): 2.1 min on 16 vCPUs (Intel Xeon).", "phono3py and FourPhonon, phonon Boltzmann transport with three-phonon scattering and randomly sampled four-phonon processes, after a fit of force constants to given forces (23 atoms, 275 three-phonon q-points): 9.7 min on 16 vCPUs (AMD EPYC).", "Together these used 30 vCPU-hours."]}}